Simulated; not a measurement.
{"formula": "Zr5Ga3", "space_group": "P6_3/mcm", "property": "magnetic ground state among collinear orders", "method": {"name": "r²SCAN", "program": "dft", "known_error": "On metals with no moment on V to Ni or in an f shell in our tests, it told rightly whether a magnet has a net moment or is an antiferromagnet in 4 of 7, gave moments to 7 of 18 that have no magnetic order, and made weak magnets' moments several times too large. Its competing phases and elements may have used one too. Put on one zero, their energies agreed within 0.13 meV per atom in nine of ten, but about one magnetic run in fifty ended in another state."}, "notes": ["The moments are spins alone, and a site's is that within a sphere whose radius is about 0.4 of its atom's shortest bond.", "A label such as Zr1 counts that element's sites, in the structure's order."], "caution": "Some of these results are doubtful; see the notes after them.", "structure": {"cell": {"a": 8.091, "c": 5.768}, "sites": [["Zr", "4d", "1/3", "2/3", 0], ["Zr", "6g", 0.2429, 0, 0.25], ["Ga", "6g", 0.6079, 0, 0.25]], "relaxed_in": "r²SCAN", "starting_structure": "a calculated one from the Materials Project"}, "values": {"magnetic_order": "ferromagnetic", "kind_of_order_is_decided_in_this_method": true, "net_moment_μB_per_formula_unit": 1.19, "magnetisation_T": 0.085, "site_moments_μB": {"Zr1": 0.24, "Zr2": 0.08}, "spin_polarisation_at_fermi_level_percent": -13, "list_of_orders": [{"order": "parallel spins", "energy_meV_per_magnetic_atom": 0}, {"order": "spins opposed in 1/3 of the Zr1–Zr1 pairs at 4.67 Å", "energy_meV_per_magnetic_atom": 4.9}, {"order": "spins opposed in 2/3 of the Zr1–Zr1 pairs at 4.67 Å", "energy_meV_per_magnetic_atom": 4.9}, {"order": "spins opposed in all of the Zr1–Zr1 pairs at 4.67 Å", "energy_meV_per_magnetic_atom": 5.2}]}, "ground_state": {"method": "r²SCAN", "program": "dft", "energy_above_hull_meV_per_atom": 4}, "notes_on_the_results": {"notes": ["By their coarse meshes of k-points, the list's energies can be several meV off.", "The polarisation is averaged over about 0.1 eV, and is negative since it favours the minority spin.", "Learned potentials relaxed some other structures of this formula and put them higher, and DFT didn't calculate them, so one may still be lower.", "DFT often gives a metal weak moments that the real one lacks, so this one's may not be real.", "This is the lowest state found from 14 collinear starts. The list's distances and energies, per magnetic atom, are from rougher runs with fewer k-points, on the structure relaxed from parallel spins. With the full k-points, and relaxed only where that promised a gain, the best other state lies 5.2 meV per magnetic atom higher. The list leaves out the state without moments, which lies at +11.0. The atoms that count as magnetic here are 2/5 of the Zr."]}}